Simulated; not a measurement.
{"formula": "CuSn2S4", "space_group": "Fd-3m", "property": "electric field gradients and quadrupole couplings", "method": {"name": "r²SCAN", "program": "dft", "known_error": "In our tests on 74 crystals, 83 quadrupole couplings of various elements lay typically 10% from the measured ones, and within 25% four times in five, though small ones can be far off."}, "notes": ["The gradients are for atoms at rest. Vzz is the tensor's principal value of largest size. A coupling is the size of eQVzz/h, for the isotope's tabulated quadrupole moment Q (Stone, IAEA, INDC(NDS)-0833, 2021).", "Spin–orbit coupling is left out, which can move the gradients at and beside Sn. In our tests it moved some heavy elements' by next to nothing, and Bi's in Bi₂Se₃ by over half."], "caution": "Some of these results are doubtful; see the notes after them.", "values": {"sites": {"Cu": {"Vzz_1e21_V_per_m2": 0.0}, "Sn": {"Vzz_1e21_V_per_m2": -0.95, "asymmetry": 0.0}, "S": {"Vzz_1e21_V_per_m2": 1.61, "asymmetry": 0.0, "Vzz_axis": "along ⟨111⟩ (towards a neighbouring Cu)", "isotope": "33S", "quadrupole_coupling_size_MHz": 2.71, "highest_NQR_line_MHz": 1.35}}}, "structure": {"origin_choice": 2, "cell": {"a": 10.589}, "sites": [["Cu", "8a", 0.125, 0.125, 0.125], ["Sn", "16d", 0.5, 0.5, 0.5], ["S", "32e", 0.2503, 0.2503, 0.2503]], "relaxed_in": "r²SCAN", "starting_structure": "a calculated one from the Alexandria database"}, "ground_state": {"method": "r²SCAN", "program": "dft", "energy_above_hull_meV_per_atom": 46, "magnetic_order": "none"}, "notes_on_the_results": {"notes": ["Among the atoms of S, Vzz lies along 4 different directions.", "By Löwdin's projections, S's p orbital along the axis of Vzz holds 1.57 electrons, and the two across it 1.54 each on average. These counts move charge from anions to cations, so they compare only between sites with like neighbours, and to about 0.03 electron. In our tests an imbalance of under 0.2 electron followed the gradient poorly.", "At Sn, a coarser mesh of k-points may change the gradient by up to a quarter, or by 0.04 × 10²¹ V/m² where it is small."]}, "run_times": {"this_property": ["r²SCAN single point with electric field gradients, 2 runs (14 atoms): 10 s (7×7×7 k-mesh) and 17 s (9×9×9 k-mesh) on 4 vCPUs (AMD EPYC).", "r²SCAN single point (14 atoms, 7×7×7 k-mesh): 15 s on 4 vCPUs (AMD EPYC).", "Together these used 2.8 vCPU-minutes."]}}